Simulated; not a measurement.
{"formula": "ZnSb2O6", "space_group": "P4_2/mnm", "property": "point defect", "of": {"defect": "W on Sb's site"}, "method": {"name": "DD-RSH-CAM supercell at one k-point, with the atoms held where r²SCAN left them after a search in PBEsol, and corrected for its size", "program": "Our DFT code for the hybrid's energies, with VASP 6.6.1 for the search and the defect's orbitals, our DFT code for the band gap and the permittivities, and pydefect 0.10.1 for the correction", "known_error": "Seventeen donors' levels were 0.19 eV from measured ones on average, but the six deeper than 0.1 eV were 0.4 off and the worst 1.7. Those checks against measurement, and any on this hybrid's levels in the notes, took its energies from VASP, and weren't repeated with our DFT code's, which are used here."}, "notes": ["Charges from +1 to −1 were calculated, in a supercell of 90 atoms whose images lie 10.4 Å apart. There, at one mean-value k-point, away from Γ, VASP relaxed eleven defect structures with PBEsol, and then, with r²SCAN, the best at each charge that the defect held. A relaxation stops, often at its first step in the second functional, once it is predicted to gain under 4 meV more in the first or 8 meV in the second, and that gain is counted. One that runs out of steps may have up to 50 meV left. The size correction (after Kumagai and Oba) uses a static permittivity of 10.0 to 12.6 by axis.", "Only the nearest neighbours are listed, so longer bonds may be left out.", "In our tests on nine oxides of Zn, Cd or main-group metals, DD-RSH-CAM's gap was always wider than the measured one, by 0.7 eV on average. So this gap may be too wide, and levels may lie nearer one edge or both than is given.", "Spin–orbit coupling is left out, though it is strong in the 5d shell of W, so any level or spin that involves that shell is less sure.", "The remaining notes are on the crystal's structure and ground state.", "The gap of an oxide of Zn, Cd, In or tetravalent Sn in r²SCAN is often half the real one."], "caution": "Some of these results are doubtful; see the notes after them.", "values": {"host_band_gap_eV": 4.09, "stable_charges": [1, 0], "further_charges_may_be_stable": true, "transition_levels": [{"charges": "+1/0", "above_valence_band_eV": 3.75, "below_conduction_band_eV": 0.35}]}, "structure": {"cell": {"a": 4.682, "c": 9.294}, "sites": [["Zn", "2a", 0, 0, 0], ["Sb", "4e", 0, 0, 0.3322], ["O", "4f", 0.3111, 0.3111, 0], ["O", "8j", 0.3007, 0.3007, 0.3267]], "relaxed_in": "r²SCAN", "starting_structure": "a measured one from the Crystallography Open Database"}, "ground_state": {"method": "r²SCAN", "program": "our DFT code", "energy_above_hull_meV_per_atom": 0, "magnetic_order": "none"}, "notes_on_the_results": {"notes": ["VASP then ran DD-RSH-CAM on two of the defect's structures and on the perfect cell, with the atoms held. Those are the states that were stable in r²SCAN or might become so, with any other spin that lay lowest in PBEsol but that neither of the two could hold, and the hybrid hasn't tested any other charge. The valence-band top is the perfect cell's highest level, moved by r²SCAN's step from its k-point to the true top, and the gap of 4.1 eV is DD-RSH-CAM's by our DFT code. These values leave out spin–orbit coupling, which hardly changes the ground state's gap. DD-RSH-CAM's share of exact exchange falls from 100% at short range to 24% at long range, which is the inverse of the crystal's electronic permittivity, and is half way between at 0.3 Å. Our DFT code then ran each of VASP's DD-RSH-CAM supercells again, with its own PAW files, starting from VASP's spins, and sought no other spin. The hybrid's energies and forces, the potentials for its size corrections and the perfect cell's levels are all our DFT code's. VASP's runs give only the shapes and heights of the defect's orbitals, which decide whether a state counts, and the atoms' shares of the spin.", "As the Fermi level rises through the gap, the defect's charge goes from +1 to 0. (+1/0) lies 3.75 eV above the valence-band top and 0.35 eV below the conduction-band bottom. No negative state was found to be stable in the gap (but no starting structure put a second electron into the first one's distortion).", "Counting from the valence-band top, the study from r²SCAN's energies, in HSE06's gap of 2.8 eV, has (+1/0) at 2.57 eV. That puts (+1/0) 0.19 eV below HSE06's conduction-band bottom. That study's energy at a charge of 0 isn't plain r²SCAN's, whose self-interaction tends to spread a carrier. The trapped electron's energy is taken from its orbital, as calculated in the same structure without that carrier. That study's figures are by VASP.", "At a charge of +1, it has 6 O at 1.89 to 1.96 Å, where Sb had 6 O at 1.99 Å. At a charge of 0, with one unpaired electron and 80% of the atoms' spin on one W, it has 6 O at 1.94 to 1.99 Å, where Sb had 6 O at 1.99 Å.", "Where W has a partly filled d or f shell, its levels are less sure, since its structures and spins come from semilocal functionals, and a hybrid too can misplace such a shell. At a charge of −1 the extra electrons spread widely from each of the search's usual starting structures that settled in PBEsol, whose conduction band lies too low. So four distorted starting structures were relaxed again at a k-point where that band lies 0.97 eV higher. None gave a settled structure with those electrons localised in the gap. A DX centre isn't ruled out."]}, "run_times": {"this_property": ["Our DFT code, r²SCAN DFPT permittivity and Born charges with their ground state (18 atoms, 64 k-points, further k-points of its own for the field's response): 34 s on 16 vCPUs (AMD EPYC).", "Our DFT code, RPA@r²SCAN dielectric matrix at one q-point with its ground state (18 atoms, 4 k-points, 850 empty bands, 150 eV screening cutoff): 31 s on 16 vCPUs (AMD EPYC).", "Our DFT code, DD-RSH-CAM single point (18 atoms, 75 k-points): 25 s on 16 vCPUs (AMD EPYC).", "Our DFT code, DD-RSH-CAM's screened stand-in single point with band energies (18 atoms, 75 k-points, bands at 2 k-points): 97 s on 16 vCPUs (AMD EPYC).", "Our DFT code, r²SCAN single point (18 atoms, 75 k-points): 7 s on 4 vCPUs (Intel Xeon 6975P-C).", "Our DFT code, HSE06 single point with band energies (18 atoms, 75 k-points, bands at 2 k-points): 68 s on 16 vCPUs (AMD EPYC).", "Our DFT code, r²SCAN single point with band energies (18 atoms, 108 k-points, bands at 4 k-points): 11 s on 4 vCPUs (Intel Xeon Platinum 8488C).", "Our DFT code, r²SCAN DFPT Γ-point phonons, permittivity and Born charges with their ground state (18 atoms, 64 k-points, further k-points of its own for the field's response): 2.4 min on 4 vCPUs (AMD EPYC).", "pydefect, finite-size charge corrections, 19 runs: 2 to 3 s each on 4 vCPUs, summing to 51 s.", "Our DFT code, DD-RSH-CAM single point of a supercell, 3 runs (90 atoms, 1 k-point): from 2.9 min to 18 min (spin-polarised) on 4 vCPUs (Intel Xeon), summing to 37 min.", "Its runs, timed or not, include those on the perfect crystal, and the semilocal search for the defect's structures."]}}